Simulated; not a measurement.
{"formula": "Cr2GaC", "space_group": "P6_3/mmc", "property": "dilute substitutional solute", "of": {"solute": "Ba"}, "method": {"name": "r²SCAN supercell, relaxed in a fixed cell and corrected for its strain", "program": "dft", "known_error": "In pure non-magnetic metals, plain r²SCAN missed 22 measured heats of solution by 0.13 eV on average and up to 0.5, 32 changes of volume by 0.6 Å³ and up to 3.8, with transition metals' the worst, and 18 bindings with a vacancy by 0.07 eV and up to 0.2, and all three heats at saturation were 0.3 to 0.7 eV too high; no compound was checked; no magnet was checked in this functional."}, "notes": ["One atom of Ba took the place of one of Cr or Ga or C in an antiferromagnetic supercell of 96 atoms that repeats every 10.3 Å, and the atoms were relaxed in the fixed cell. Each of three unlike sites was calculated.", "The remaining notes are on the crystal's structure and ground state.", "r²SCAN can give a metal moments that are too large, or that the real one lacks, and can choose the wrong order."], "values": {"replaces": "Cr", "heat_of_solution_from_its_element_eV": 3.3, "chemical_potential_of_the_replaced_atom_for_that_heat_from_its_element_eV": -0.17, "heat_of_solution_at_saturation_eV": 4.38, "change_of_volume_Å3_per_solute_atom": 22.8}, "structure": {"cell": {"a": 2.963, "c": 12.474}, "sites": [["Cr", "4f", "1/3", "2/3", 0.5834], ["Ga", "2c", "1/3", "2/3", 0.25], ["C", "2a", 0, 0, 0]], "relaxed_in": "r²SCAN", "starting_structure": "a calculated one from the Materials Project"}, "ground_state": {"method": "r²SCAN", "program": "dft", "energy_above_hull_meV_per_atom": 0, "magnetic_order": "antiferromagnetic"}, "notes_on_the_results": {"notes": ["Its heat of solution on Cr is 3.30 eV, counted from bcc Ba (space group Im-3m). That is for the growth of the host that favours the solute most, with a chemical potential, counted from the element at 0 K, of −0.17 eV for Cr, in equilibrium with elemental C and solid CrGa (structure by analogy). The heat would be 3.62 eV on Ga and 9.22 eV on C, in the growth that favours each. So those differences needn't be site preferences. The Ba prefers the site of Cr to that of Ga by 0.65 eV where the host is grown poorest in Cr, the site of Cr to that of Ga by 0.15 eV where it is poorest in Ga, and the site of Cr to that of Ga by 0.36 eV where it is poorest in C. At saturation the heat on Cr is 4.38 eV, with chemical potentials, counted from the elements at 0 K, of −0.92 eV for Ba and 0.00 eV for Cr, in equilibrium with elemental Cr, solid BaC₆ from the Materials Project and solid BaGa₄ from the Materials Project. The higher the heat at saturation, the less dissolves.", "With the Ba on Cr, relaxing moves the nearest atoms: 3 C by 0.06 Å outwards. The Ba ends 0.99 Å off the site, and as nearest neighbours has 3 C at 2.71 Å, 3 Ga at 2.85 Å and 7 Cr at 3.21 Å. By the cell's stress and the host's bulk modulus, each atom of Ba would swell the crystal by 22.8 Å³, or 192% of a mean atom's volume. For the fixed cell's strain, 0.15 eV has been taken off its energy there. For a large misfit, larger cells changed the heats by up to 0.2 eV in our three tests, and may change them by more. The Ba itself has next to no moment. The cell has a net moment of 1.79 μB.", "On Ga the Ba would change the volume by +16.5 Å³, and has 6 Cr at 2.81 Å and 6 Ga at 3.14 Å. On C it would change the volume by +29.8 Å³, and has 6 Cr at 2.64 Å and 6 C at 2.99 Å.", "No site between the atoms was calculated. Each cell was relaxed again after the Ba had been pushed 0.3 Å off its place, so that no symmetry could hold it. That gained no more than 0.02 eV. A lower form may still have been missed. Zero-point motion and the entropy of vibrations are left out."]}, "run_times": {"this_property": ["Choice of a supercell: 1 s on 16 vCPUs (AMD EPYC).", "r²SCAN single point, 6 runs (spin-polarised): from 16 s (8 atoms, 2,160 k-points) to 10 min (96 atoms, 180 k-points) on 16 vCPUs (AMD EPYC), summing to 24 min.", "r²SCAN relaxation in a fixed cell, 9 runs (96 atoms, 3×3×3 k-mesh, spin-polarised): from 3.0 min (5 steps) to 13 min (6 steps) on 16 vCPUs, summing to 53 min.", "Together these used 21 vCPU-hours.", "Its runs, timed or not, include those on the perfect crystal, but not any shared ones behind its elements' energies and its competing phases."]}}